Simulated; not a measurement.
{"formula": "MgCuAu6", "space_group": "P4/mmm", "property": "Mössbauer parameters", "of": {"nucleus": "197Au"}, "method": {"name": "r²SCAN", "program": "dft", "known_error": "Those of linear gold(I) were 11 to 38% too small, and those of square-planar gold(III) up to 1.9 mm/s off, most of all where the measured one is near zero."}, "notes": ["Spin–orbit coupling is left out, which can move the gradients at and beside Au. In our tests it moved some heavy elements' by next to nothing, and Bi's in Bi₂Se₃ by over half."], "structure": {"cell": {"a": 5.755, "c": 4.029}, "sites": [["Mg", "1a", 0, 0, 0], ["Cu", "1c", 0.5, 0.5, 0], ["Au", "2f", 0, 0.5, 0], ["Au", "4k", 0.2527, 0.2527, 0.5]], "relaxed_in": "r²SCAN", "starting_structure": "a calculated one from the Alexandria database"}, "values": {"sites": {"Au1": {"isomer_shift_mm_per_s": null, "quadrupole_splitting_mm_per_s": 0.96, "Vzz_1e21_V_per_m2": 8.27, "asymmetry": 0.76, "Vzz_axis": "at right angles to c (towards a neighbouring Mg)"}, "Au2": {"isomer_shift_mm_per_s": null, "quadrupole_splitting_mm_per_s": -0.78, "Vzz_1e21_V_per_m2": -7.36, "asymmetry": 0.1, "Vzz_axis": "at right angles to c"}}}, "ground_state": {"method": "r²SCAN", "program": "dft", "energy_above_hull_meV_per_atom": 19, "magnetic_order": "none"}, "notes_on_the_results": {"notes": ["The parameters are for atoms at rest. Velocities are for the γ ray of 77.3 keV. The splitting has the sign of eQVzz, for the ground level's tabulated quadrupole moment Q of +547 mb (Stone, IAEA, INDC(NDS)-0833, 2021). A site's number counts its element's sites in the structure's order.", "At Au1 the isomer shift comes out as +0.64 mm/s.", "At Au2 the isomer shift comes out as +0.69 mm/s.", "By Löwdin's projections in the DFT code, Au1's d orbitals hold 9.77 electrons, and dxy + dx²−y² − (dxz + dyz)/2 − dz² is −0.01, with z along the axis of Vzz; Au2's d orbitals hold 9.77 electrons, and dxy + dx²−y² − (dxz + dyz)/2 − dz² is +0.02, with z along the axis of Vzz. These counts move charge from anions to cations, so they compare only between sites with like neighbours, and to about 0.03 electron. A positive imbalance makes Vzz more positive, but uneven p orbitals, which aren't counted, often outweigh it.", "The isomer shift is against a source in Pt, from the density at the nucleus by a straight line that is fitted to the measured shifts of 12 sites. It misses those by nearly a fifth of their range, so the shift isn't given as a value."]}, "run_times": {"this_property": ["r²SCAN single point with electric field gradients (8 atoms, 2,744 k-points): 94 s on 4 vCPUs (Intel Xeon).", "r²SCAN single point with electric field gradients on a coarser k-mesh as a check (8 atoms, 1,408 k-points): 1.8 min on 4 vCPUs (Intel Xeon).", "r²SCAN single point (8 atoms, 648 k-points): 31 s on 4 vCPUs (AMD EPYC).", "Together these used 16 vCPU-minutes."]}}